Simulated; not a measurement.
{"formula": "VPt2", "space_group": "Cmcm", "property": "altermagnetism and spin splitting", "method": {"name": "r²SCAN", "program": "dft", "known_error": "Its classing of a given order agreed with a second analysis for all 137 antiferromagnets in our tests, so it is as sure as the calculated order and structure."}, "notes": ["The values leave out spin–orbit coupling.", "The remaining notes are on the crystal's structure and ground state.", "r²SCAN can give a metal moments that are too large, or that the real one lacks, and can choose the wrong order."], "structure": {"cell": {"a": 8.261, "b": 4.723, "c": 4.485}, "sites": [["V", "4c", 0, 0.1916, 0.25], ["Pt", "8g", 0.1632, 0.6798, 0.25]], "relaxed_in": "r²SCAN", "starting_structure": "a calculated one from the Alexandria database"}, "values": {"is_altermagnet": false, "largest_spin_moment_within_a_sphere_μB": 0.91}, "ground_state": {"method": "r²SCAN", "program": "dft", "energy_above_hull_meV_per_atom": 45, "magnetic_order": "antiferromagnetic"}, "notes_on_the_results": {"notes": ["In the calculated order, spins are parallel out to 4.48 Å, and opposed in 2/3 of the V–V pairs at 4.73 Å and in all at 4.76 Å. The real crystal's pattern can be another.", "It isn't an altermagnet, since a translation takes one spin's atoms to the other's, which makes the two spins' bands the same at every k-point. None of the orders that were searched is one.", "The remaining notes are on the crystal's structure and ground state.", "The crystal lies 45 meV per atom above another structure of this formula, a measured one (COD 1538092) in space group Immm."]}}